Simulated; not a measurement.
{"formula": "La2GaN3", "space_group": "C2/c", "property": "point defect", "of": {"defect": "Eu on La's site", "site": ["La", "8f", 0.2391, 0.1053, 0.4252]}, "method": {"name": "r²SCAN supercell at one k-point, searched from several starting structures in PBEsol, corrected for its size, and set against HSE06's band edges", "program": "VASP 6.6.1, with our DFT code for the band edges and the permittivity, and pydefect 0.10.1 for the correction", "known_error": "Levels of a 4f shell weren't checked against measurement, but in r²SCAN Eu's lay 1.1 and 2.9 eV nearer the valence band, in two crystals, than an empirical model of spectra puts them; formation energies were 0.5 eV off for Schottky and Frenkel pairs, nearly all in halides, and a like calculation of neutral oxygen vacancies was 0.8 eV off."}, "notes": ["Each charge's spin was set by Hund's rule. An electron that might trap itself beside it wasn't sought. Only the nearest neighbours are listed, so longer bonds may be left out.", "The remaining notes are on the crystal's structure and ground state.", "The gap in r²SCAN is typically 20 to 30% too narrow, by our tests."], "caution": "Some of these results are doubtful; see the notes after them.", "values": {"stable_charges": null, "transition_levels": null, "formation_energy_with_fermi_level_at_valence_band_top_eV": null, "formation_energy_with_fermi_level_in_mid_gap_eV": null}, "structure": {"cell": {"a": 5.714, "b": 10.932, "c": 11.993, "beta": 93.48}, "sites": [["La", "8f", 0.2391, 0.1053, 0.4252], ["La", "8f", 0.2395, 0.2068, 0.8491], ["Ga", "8f", 0.2308, 0.4985, 0.3372], ["N", "4e", 0, 0.5982, 0.25], ["N", "4e", 0, 0.9926, 0.25], ["N", "8f", 0.1741, 0.3229, 0.3703], ["N", "8f", 0.2176, 0.1005, 0.0286]], "relaxed_in": "r²SCAN", "starting_structure": "a calculated one from the Materials Project"}, "ground_state": {"method": "r²SCAN", "program": "our DFT code", "energy_above_hull_meV_per_atom": 0, "magnetic_order": "none"}, "notes_on_the_results": {"notes": ["Charges from +6 to −2 were calculated, in a supercell of 72 atoms whose images lie 10.2 Å apart. There, at one mean-value k-point, away from Γ, VASP relaxed 39 defect structures with PBEsol, and then, with r²SCAN, the best at each charge that the defect held. A relaxation stops, often at its first step in the second functional, once it is predicted to gain under 4 meV more in the first or 8 meV in the second, and that gain is counted. One that runs out of steps may have up to 50 meV left. The size correction (after Kumagai and Oba) uses a static permittivity of 35 to 42 by axis. Of two sites it is on the one that is lowest at a charge of 0, by 0.05 eV in PBEsol. Its other charges were started only there, and on another site its levels may differ.", "The band edges are HSE06's, by our DFT code, 2.6 eV apart. Aligned by the mean electrostatic potential, HSE06's valence-band top lies 0.45 eV below r²SCAN's, and its conduction-band bottom 0.09 eV above r²SCAN's, whose gap is 2.08 eV with the supercell's settings. Unless it is said below, a deep level stays put while those edges move, so its depth changes by that edge's shift.", "The defect's levels aren't settled, since at a charge of +6, +5 and +4 a run didn't finish or didn't settle.", "The study goes on without counting those runs of the defect, so none of the numbers below is settled. That leaves no calculated state at a charge of +5 and +4, though one there may be stable. It may lie far lower, so any formation energy below may be far too high, and any charge beyond those that were calculated is a guess. As the Fermi level rises through the gap, the defect's charge goes from +3 to 0, then −1. (+3/0) lies 0.35 eV above the valence-band top and 2.27 eV below the conduction-band bottom. It takes more than one electron at once (negative U), and there the charge +2 lies 0.68 eV higher and +1 lies 0.44 eV higher. (0/−1) lies 1.50 eV above the valence-band top and 1.12 eV below the conduction-band bottom.", "At a charge of 0, with six unpaired electrons and 94% of the atoms' spin on one Eu, it has 6 N at 2.46 to 2.64 Å, where La had 6 N at 2.49 to 2.73 Å. At a charge of −1, with seven unpaired electrons and 97% of the atoms' spin on one Eu, it has 6 N at 2.52 to 2.80 Å and 1 Ga at 3.05 Å, where La had 6 N at 2.49 to 2.73 Å and 1 Ga at 3.06 Å. At a charge of +3, with five unpaired electrons and 84% of the atoms' spin on one Eu, it has 6 N at 2.29 to 2.75 Å, where La had 6 N at 2.49 to 2.73 Å, and one N atom has moved 2.5 Å off its site, and two N have formed a bond of 1.30 Å.", "Formation energy, not settled: 0.48 eV with the Fermi level in mid-gap (−0.57 eV at the valence-band top and −0.64 eV at the conduction-band bottom), with chemical potentials, counted from the elements at 0 K, of −1.37 eV for Eu and −2.08 eV for La, in equilibrium with solid LaN from our own calculations, solid Eu₂GaN₂ (structure by analogy) and solid LaGaN (structure by analogy). By these energies the crystal can't form from N₂ at 1000 K and 1 bar (−1.03 eV for N), so the growth that needs the least of that gas is taken, whether or not it is the best. Where the energy is below zero, the defect would form until it had moved the Fermi level.", "At a charge of −1 the defect can capture a hole from the valence-band top, which frees 1.50 eV. Its luminescence isn't settled, since its levels aren't, so these numbers are only for information. The atoms then move, by 1.6 amu^½ Å in mass-weighted distance, and give 0.41 eV to phonons, so the emission peaks at 1.10 eV. Of that relaxation, 0.17 eV is the correction for the cell's size, mostly for the ions' polarisation beyond it. The motion and its forces are only those within the cell. By the forces that set off that motion, the phonons' mean energy is 45 meV, and so the Huang–Rhys factor is 9.0. That makes the band 0.32 eV wide at half its height in the cold, and 0.38 eV at 300 K. The two states' parabolas cross 0.74 eV up, which is the classical barrier to capture without light. Any error in HSE06's gap passes into these energies.", "At a charge of +6 at least one starting structure didn't settle, or rearranged the whole cell, and is left out. Where Eu has a partly filled d or f shell, its levels are less sure, since r²SCAN misplaces such a shell. The spin isn't settled, since with seven unpaired electrons the charge of +3 lies only about 0.13 eV higher than with five. Spin–orbit coupling is left out, though it is strong in the f shell of Eu. Much of the conduction-band bottom lies on La, whose 4f levels r²SCAN misplaces, so the defect's levels are less sure than usual."]}, "run_times": {"this_property": ["Our DFT code, r²SCAN single point (24 atoms, 30 k-points): 16 s on 4 vCPUs (AMD EPYC).", "Our DFT code, HSE06 single point with band energies (24 atoms, 30 k-points, bands at 3 k-points): 4.5 min on 16 vCPUs (AMD EPYC).", "Our DFT code, r²SCAN single point with band energies (24 atoms, 75 k-points, bands at 4 k-points): 12 s on 16 vCPUs (AMD EPYC).", "Our DFT code, r²SCAN DFPT Γ-point phonons, permittivity and Born charges with their ground state (24 atoms, 48 k-points, further k-points of its own for the field's response): 1.7 min on 16 vCPUs (AMD EPYC).", "pydefect, finite-size charge corrections, 42 runs: 1 to 3 s each on 4 vCPUs, summing to 98 s.", "Its runs, timed or not, include those on the perfect crystal, and any on an element, but not those behind its hull of competing phases."]}}